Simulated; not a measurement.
{"formula": "Y2Ge3", "space_group": "P4/mbm", "property": "plasma frequency and Fermi velocity", "method": {"name": "r²SCAN", "program": "The DFT code and BoltzTraP2 26.3.1", "known_error": "In our tests on 28 metals, its plasma frequencies missed the measured ones by 13% in the median and were mostly too high, most of all in the magnets Fe and FeSn, at 1.7 and 2.6 times the measured."}, "notes": ["BoltzTraP2 interpolated the bands from 240 irreducible k-points. The sums over the Fermi surface are at 300 K, without spin–orbit coupling. The plasma frequency is Drude's, unscreened. All electrons are taken to have one mean free path λ, which isn't calculated. Correlations that make electrons heavier are left out."], "values": {"plasma_frequency_eV": 3.55, "rms_fermi_velocity_1e5_m_per_s": 5.51, "resistivity_times_mean_free_path_1e-16_ohm_m2": 24.0, "lowest_plasma_frequency_eV": 2.79, "highest_plasma_frequency_eV": 3.87, "resistivity_times_mean_free_path_along_best_axis_1e-16_ohm_m2": 22.3, "resistivity_times_mean_free_path_along_worst_axis_1e-16_ohm_m2": 28.3}, "structure": {"cell": {"a": 7.229, "c": 4.187}, "sites": [["Y", "4g", 0.1796, 0.6796, 0], ["Ge", "2b", 0, 0, 0.5], ["Ge", "4h", 0.3772, 0.8772, 0.5]], "relaxed_in": "r²SCAN", "starting_structure": "a calculated one from the Alexandria database"}, "ground_state": {"method": "r²SCAN", "program": "dft", "energy_above_hull_meV_per_atom": 79, "magnetic_order": "none"}, "notes_on_the_results": {"notes": ["The plasma frequency is 3.87 eV in the ab plane and 2.79 along c, with a root mean square of 3.55. On their own k-mesh, these sums have 0.35 states per eV and atom at the Fermi level.", "The resistivity times λ is 22.3 × 10⁻¹⁶ Ω m² in the ab plane and 28.3 along c, with a harmonic mean of 24.0.", "The remaining notes are on the crystal's structure and ground state.", "The crystal lies 79 meV per atom above another structure of this formula, one from our own calculations in space group Fmmm."]}, "run_times": {"this_property": ["r²SCAN single point with band energies (10 atoms, 192 k-points, bands at 48 k-points): 19 s on 4 vCPUs (AMD EPYC).", "r²SCAN single point with band energies, 4 runs (10 atoms, 192 k-points): from 9 s (bands at 110 k-points) to 18 s (bands at 320 k-points) on 16 vCPUs (AMD EPYC), summing to 51 s.", "BoltzTraP2, band interpolation and Boltzmann transport, 3 runs (10 atoms): from 6 s (4 bands, 48 irreducible k-points) to 8 s (5 bands, 110 irreducible k-points) on 4 vCPUs (AMD EPYC), summing to 21 s.", "Together these used 16 vCPU-minutes."]}}